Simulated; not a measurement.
{"formula": "Pd2CuSn", "space_group": "P4/mmm", "property": "electric field gradients and quadrupole couplings", "method": {"name": "r²SCAN", "program": "our DFT code", "known_error": "In our tests on 74 crystals, 83 quadrupole couplings of various elements lay typically 10% from the measured ones, and within 25% four times in five, though small ones can be far off."}, "notes": ["The gradients are for atoms at rest. Vzz is the tensor's principal value of largest size. A coupling is the size of eQVzz/h, for the isotope's tabulated quadrupole moment Q (Stone, IAEA, INDC(NDS)-0833, 2021).", "Spin–orbit coupling is left out, which can move the gradients at and beside Sn. In our tests it moved some heavy elements' by next to nothing, and Bi's in Bi₂Se₃ by over half.", "The gradient at Pd is what is left of large parts that cancel. In our repeats of gradients over 0.3 × 10²¹ V/m² that passed our other checks, our DFT code's and VASP's sizes differed by over a quarter at 3 of 36 sites of Pd and 12 of 55 of Pt."], "caution": "Some of these results are doubtful; see the notes after them.", "structure": {"cell": {"a": 4.012, "c": 3.816}, "sites": [["Pd", "2e", 0, 0.5, 0.5], ["Cu", "1a", 0, 0, 0], ["Sn", "1c", 0.5, 0.5, 0]], "relaxed_in": "r²SCAN", "starting_structure": "a calculated one from the Alexandria database"}, "values": {"sites": {"Pd": {"Vzz_1e21_V_per_m2": -7.79, "asymmetry": 0.46, "isotope": "105Pd", "quadrupole_coupling_size_MHz": 124, "highest_NQR_line_MHz": 35.9}, "Cu": {"Vzz_1e21_V_per_m2": -4.89, "asymmetry": 0.0, "Vzz_axis": "along c", "isotope": "63Cu", "quadrupole_coupling_size_MHz": 26.0, "highest_NQR_line_MHz": 13.0}, "Sn": {"Vzz_1e21_V_per_m2": -4.17, "asymmetry": 0.0}}}, "ground_state": {"method": "r²SCAN", "program": "our DFT code", "energy_above_hull_meV_per_atom": 44, "magnetic_order": "none"}, "notes_on_the_results": {"notes": ["By Löwdin's projections, Cu's d orbitals hold 9.78 electrons, and dxy + dx²−y² − (dxz + dyz)/2 − dz² is −0.04, with z along the axis of Vzz. These counts move charge from anions to cations, so they compare only between sites with like neighbours, and to about 0.03 electron. A positive imbalance makes Vzz more positive, but uneven p orbitals, which aren't counted, often outweigh it.", "At Pd and Sn, a coarser mesh of k-points may change the gradient by up to a quarter, or by 0.04 × 10²¹ V/m² where it is small.", "The remaining notes are on the crystal's structure and ground state.", "Another structure of this formula, one from Alexandria in space group Pmmn, lies 34 meV per atom below the crystal."]}, "run_times": {"this_property": ["Our DFT code, r²SCAN single point with electric field gradients (4 atoms, 15,680 k-points): 20 s on 16 vCPUs (Intel Xeon).", "Our DFT code, r²SCAN single point with electric field gradients (4 atoms, 6,000 k-points): 23 s on 4 vCPUs (AMD EPYC).", "Our DFT code, r²SCAN single point (4 atoms, 3,528 k-points): 34 s on 4 vCPUs (Intel Xeon).", "Together these used 9.1 vCPU-minutes."]}}